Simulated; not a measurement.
{"material": "monolayer WSSe (S side down) on Sb(01-12)", "family": "contacts to monolayer semiconductors", "design": {"channel": "S-down-WSSe", "contact": "Sb", "face": "(01-12)"}, "system": "monolayer WSSe (S side down) on Sb(01-12)", "channel": "WSSe (S side down)", "contact": "Sb", "contact_structure": "arsenic type", "contact_face": "(01-12)", "method": "One unstrained sheet on a slab of the contact, relaxed in r²SCAN+rVV10 by our DFT code, with 0.1 eV of Gaussian smearing, from a structure that the learned potential PET-MAD had chosen and relaxed. The Fermi level and the electrostatic potential are from r²SCAN+rVV10 single points in our DFT code. The work of separation is from r²SCAN+rVV10 single points on the whole and its two parts, in our DFT code. The free sheet's HSE06 band edges, from our DFT code, with corrections for spin–orbit coupling and the k-mesh from r²SCAN+rVV10 in VASP 6.6.1 (our patched build), are placed by the electrostatic potential at the sheet's innermost atoms. The values are the cells' weighted mean.", "check_against_measurements": {"summary": "Against published spectra of 18 monolayers on clean conductors (such as those of Bruix et al.), hole barriers were 0.20 eV off (root mean square, and 0.64 at worst), and the change from one channel to another 0.13 eV off, while three monolayer transistors' electron barriers (Xing et al. and Liu et al.) were 0.16 to 0.63 eV under the calculated ones. The change from one contact to another is much less sure: in those spectra it was 0.23 eV off, no better than predicting no change (0.20), and in devices, mostly of thicker flakes that were calculated as one sheet, it was 0.34 eV off against 0.42, a gain that rests on one laboratory's series, with only 5 of 14 large calculated changes measured at half their size or more. One more measured contact gave no result, as its relaxation didn't settle. A later comparison, with one spectrum each of MoSSe, WSSe, PtTe₂, phosphorene, arsenene and PbI₂ (such as that of Sakano et al.), was worse: their hole barriers were 0.38 eV off (0.73 for phosphorene), and a change of channel 0.41 eV, against 0.73 for predicting none. Beyond those, only the dichalcogenides of Mo and W, PtSe₂, InSe and GaSe were compared. The other properties, the metallic compounds and most of the other contacts weren't.", "properties": {"electron barrier": {"bar": "missed, with an error of 0.23 eV in a change of contact in spectra, against 0.20 for predicting no change, though it met the bar in devices and, over all the spectra, for a change of channel", "least_change_taken_as_resolved": "0.45 eV"}, "hole barrier": {"bar": "missed, with an error of 0.23 eV in a change of contact in spectra, against 0.20 for predicting no change, though it met the bar in devices and, over all the spectra, for a change of channel", "least_change_taken_as_resolved": "0.45 eV"}}, "failed": {"a barrier's change between two contacts, against spectra": "an error in a change of 0.23 eV, against a bar of 0.40 and 0.20 for predicting no change, though it beat that against devices"}}, "limits": "This is an ideal, clean and static contact to an undoped sheet, unlike a metal that is evaporated straight onto one. The free sheet's edges are moved rigidly, which leaves out the contact's screening of the gap and the mixing of their states. Barriers read from transistors can be far lower. Only pure Fe, Co and Ni have spin, and no charge density wave is looked for, though a contact's free top layer can relax into one. The sheet can shift one thin slab's work function by up to about 0.3 eV.", "notes": ["its edges are moved with the potential at its middle, so once carriers enter a band that lies on one side, the barriers can be off by about 0.3 eV"], "definitions": "The electron barrier is the sheet's conduction edge less the Fermi level, and the hole barrier the Fermi level less its valence edge. The spacing is between the two facing planes of atoms. The work of separation parts the two without letting either relax.", "free_sheet": {"structure": "Janus 2H", "lattice_A": [3.233, 3.233], "ionisation_energy_eV": 5.964, "electron_affinity_eV": 4.034}, "values": {"electron_barrier_eV": 0.369, "hole_barrier_eV": 1.561, "work_function_of_slab_underside_eV": 4.291, "vacuum_level_change_on_adding_sheet_eV": -0.586, "rigid_work_of_separation_J_per_m2": 0.345, "spacing_between_outer_planes_A": 3.373}, "cells": [{"contact_thickness": "8 planes", "contact_strains": [0.0249, -0.0348], "area_A2": 135.78, "weight": 0.5, "values": {"electron_barrier_eV": 0.269, "hole_barrier_eV": 1.661, "work_function_of_slab_underside_eV": 4.266, "vacuum_level_change_on_adding_sheet_eV": -0.665, "rigid_work_of_separation_J_per_m2": 0.327, "spacing_between_outer_planes_A": 3.352}, "largest_force_eV_per_A": 0.034, "structure_from_learned_potential": {"cell_A": [[-4.849, -8.4, 0.0], [11.315, -8.4, 0.0], [0.0, 0.0, 29.725]], "symbols": ["W", "S", "Se", "W", "S", "Se", "W", "S", "Se", "W", "S", "Se", "W", "S", "Se", "W", "S", "Se", "W", "S", "Se", "W", "S", "Se", "W", "S", "Se", "W", "S", "Se", "W", "S", "Se", "W", "S", "Se", "W", "S", "Se", "W", "S", "Se", "W", "S", "Se", "Sb", "Sb", "Sb", "Sb", "Sb", "Sb", "Sb", "Sb", "Sb", "Sb", "Sb", "Sb", "Sb", "Sb", "Sb", "Sb", "Sb", "Sb", "Sb", "Sb", "Sb", "Sb", "Sb", "Sb", "Sb", "Sb", "Sb", "Sb", "Sb", "Sb", "Sb", "Sb", "Sb", "Sb", "Sb", "Sb", "Sb", "Sb", "Sb", "Sb", "Sb", "Sb", "Sb", "Sb", "Sb", "Sb", "Sb", "Sb", "Sb", "Sb", "Sb", "Sb", "Sb", "Sb", "Sb", "Sb"], "positions_A": [[-3.919, -18.087, 21.014], [-3.919, -16.22, 19.487], [-3.918, -16.221, 22.713], [-5.534, -15.285, 21.018], [-5.531, -13.417, 19.494], [-5.529, -13.42, 22.717], [-7.149, -12.486, 21.025], [-7.149, -10.619, 19.501], [-7.149, -10.621, 22.722], [0.932, -20.887, 21.029], [0.933, -19.025, 19.496], [0.928, -19.02, 22.724], [-0.687, -18.091, 21.021], [-0.686, -16.225, 19.493], [-0.69, -16.221, 22.716], [-2.304, -15.287, 21.016], [-2.297, -13.42, 19.489], [-2.3, -13.42, 22.712], [-3.915, -12.483, 21.017], [-3.917, -10.616, 19.487], [-3.913, -10.62, 22.717], [-5.532, -9.687, 21.025], [-5.536, -7.82, 19.502], [-5.534, -7.822, 22.725], [2.545, -18.09, 21.028], [2.547, -16.226, 19.502], [2.544, -16.222, 22.724], [0.928, -15.289, 21.023], [0.937, -13.426, 19.493], [0.93, -13.421, 22.718], [-0.683, -12.486, 21.016], [-0.683, -10.62, 19.483], [-0.682, -10.62, 22.712], [-2.301, -9.687, 21.017], [-2.304, -7.818, 19.496], [-2.298, -7.821, 22.716], [-3.919, -6.886, 21.026], [-3.915, -5.02, 19.503], [-3.915, -5.021, 22.724], [4.161, -15.29, 21.03], [4.168, -13.426, 19.504], [4.162, -13.421, 22.724], [2.547, -12.488, 21.022], [2.55, -10.627, 19.486], [2.545, -10.62, 22.715], [-0.082, 0.194, 16.123], [2.456, -3.415, 16.122], [5.0, -7.011, 16.122], [7.538, -10.607, 16.125], [-1.243, -5.812, 16.123], [1.301, -9.411, 16.12], [3.834, -13.005, 16.128], [0.501, -12.219, 16.133], [7.899, -7.419, 16.137], [-0.888, -2.618, 16.134], [1.658, -6.221, 16.135], [4.193, -9.817, 16.128], [6.732, -13.419, 16.131], [-2.033, -8.621, 16.14], [-1.844, -8.841, 13.262], [0.697, -12.441, 13.262], [8.086, -7.641, 13.262], [-0.689, -2.842, 13.262], [1.851, -6.442, 13.262], [4.392, -10.041, 13.262], [6.932, -13.641, 13.262], [3.637, -12.79, 13.247], [6.177, -16.39, 13.247], [2.251, -3.19, 13.247], [4.792, -6.79, 13.247], [7.332, -10.39, 13.247], [-1.444, -5.59, 13.247], [1.097, -9.19, 13.247], [1.162, -9.283, 9.862], [3.702, -12.883, 9.862], [6.243, -16.483, 9.862], [2.317, -3.284, 9.862], [4.857, -6.883, 9.862], [7.397, -10.483, 9.862], [-1.378, -5.683, 9.862], [6.643, -13.232, 9.871], [-2.132, -8.432, 9.871], [0.408, -12.032, 9.871], [7.798, -7.232, 9.871], [-0.978, -2.432, 9.871], [1.562, -6.032, 9.871], [4.103, -9.632, 9.871], [4.168, -9.725, 7.013], [6.708, -13.325, 7.013], [-2.067, -8.525, 7.013], [0.473, -12.125, 7.013], [7.863, -7.325, 7.013], [-0.912, -2.525, 7.013], [1.628, -6.125, 7.013], [-1.667, -5.274, 7.0], [0.874, -8.874, 7.0], [3.414, -12.474, 7.0], [5.954, -16.073, 7.0], [2.028, -2.874, 7.0], [4.568, -6.474, 7.0], [7.108, -10.074, 7.0]]}, "structure_after_dft": {"cell_A": [[-4.849, -8.4, 0.0], [11.315, -8.4, 0.0], [0.0, 0.0, 29.725]], "symbols": ["W", "S", "Se", "W", "S", "Se", "W", "S", "Se", "W", "S", "Se", "W", "S", "Se", "W", "S", "Se", "W", "S", "Se", "W", "S", "Se", "W", "S", "Se", "W", "S", "Se", "W", "S", "Se", "W", "S", "Se", "W", "S", "Se", "W", "S", "Se", "W", "S", "Se", "Sb", "Sb", "Sb", "Sb", "Sb", "Sb", "Sb", "Sb", "Sb", "Sb", "Sb", "Sb", "Sb", "Sb", "Sb", "Sb", "Sb", "Sb", "Sb", "Sb", "Sb", "Sb", "Sb", "Sb", "Sb", "Sb", "Sb", "Sb", "Sb", "Sb", "Sb", "Sb", "Sb", "Sb", "Sb", "Sb", "Sb", "Sb", "Sb", "Sb", "Sb", "Sb", "Sb", "Sb", "Sb", "Sb", "Sb", "Sb", "Sb", "Sb", "Sb", "Sb", "Sb", "Sb", "Sb", "Sb"], "positions_A": [[-3.919, -18.087, 21.074], [-3.923, -16.219, 19.542], [-3.916, -16.22, 22.774], [-5.534, -15.281, 21.083], [-5.539, -13.411, 19.552], [-5.521, -13.418, 22.785], [-7.147, -12.483, 21.103], [-7.16, -10.616, 19.573], [-7.144, -10.618, 22.802], [0.932, -20.889, 21.101], [0.939, -19.026, 19.564], [0.92, -19.022, 22.799], [-0.687, -18.091, 21.085], [-0.682, -16.224, 19.552], [-0.698, -16.224, 22.785], [-2.303, -15.286, 21.074], [-2.295, -13.416, 19.546], [-2.299, -13.419, 22.772], [-3.914, -12.482, 21.075], [-3.918, -10.61, 19.546], [-3.911, -10.62, 22.779], [-5.534, -9.684, 21.091], [-5.538, -7.815, 19.564], [-5.535, -7.823, 22.798], [2.544, -18.091, 21.112], [2.541, -16.231, 19.586], [2.541, -16.219, 22.806], [0.926, -15.292, 21.101], [0.937, -13.436, 19.558], [0.926, -13.417, 22.788], [-0.681, -12.485, 21.077], [-0.687, -10.616, 19.54], [-0.682, -10.619, 22.775], [-2.299, -9.681, 21.082], [-2.311, -7.805, 19.568], [-2.294, -7.82, 22.79], [-3.92, -6.884, 21.104], [-3.911, -5.018, 19.584], [-3.915, -5.018, 22.804], [4.16, -15.29, 21.103], [4.168, -13.428, 19.566], [4.159, -13.42, 22.796], [2.547, -12.492, 21.088], [2.549, -10.629, 19.548], [2.541, -10.62, 22.779], [-0.069, 0.137, 15.934], [2.458, -3.458, 15.935], [5.02, -7.039, 15.936], [7.544, -10.654, 15.938], [-1.237, -5.863, 15.937], [1.314, -9.441, 15.934], [3.837, -13.034, 15.928], [0.488, -12.195, 16.213], [7.904, -7.4, 16.196], [-0.892, -2.621, 16.215], [1.64, -6.216, 16.214], [4.192, -9.794, 16.215], [6.707, -13.412, 16.197], [-2.037, -8.63, 16.202], [-1.844, -8.841, 13.32], [0.697, -12.441, 13.32], [8.086, -7.641, 13.32], [-0.689, -2.842, 13.32], [1.851, -6.442, 13.32], [4.392, -10.041, 13.32], [6.932, -13.641, 13.32], [3.637, -12.79, 13.048], [6.177, -16.39, 13.048], [2.251, -3.19, 13.048], [4.792, -6.79, 13.048], [7.332, -10.39, 13.048], [-1.444, -5.59, 13.048], [1.097, -9.19, 13.048], [1.162, -9.283, 9.711], [3.702, -12.883, 9.711], [6.243, -16.483, 9.711], [2.317, -3.284, 9.711], [4.857, -6.883, 9.711], [7.397, -10.483, 9.711], [-1.378, -5.683, 9.711], [6.643, -13.232, 9.984], [-2.132, -8.432, 9.984], [0.408, -12.032, 9.984], [7.798, -7.232, 9.984], [-0.978, -2.432, 9.984], [1.562, -6.032, 9.984], [4.103, -9.632, 9.984], [4.168, -9.725, 7.116], [6.708, -13.325, 7.116], [-2.067, -8.525, 7.116], [0.473, -12.125, 7.116], [7.863, -7.325, 7.116], [-0.912, -2.525, 7.116], [1.628, -6.125, 7.116], [-1.667, -5.274, 6.799], [0.874, -8.874, 6.799], [3.414, -12.474, 6.799], [5.954, -16.073, 6.799], [2.028, -2.874, 6.799], [4.568, -6.474, 6.799], [7.108, -10.074, 6.799]]}}, {"contact_thickness": "10 planes", "contact_strains": [0.0249, -0.0348], "area_A2": 135.78, "weight": 0.5, "values": {"electron_barrier_eV": 0.47, "hole_barrier_eV": 1.46, "work_function_of_slab_underside_eV": 4.317, "vacuum_level_change_on_adding_sheet_eV": -0.507, "rigid_work_of_separation_J_per_m2": 0.362, "spacing_between_outer_planes_A": 3.395}, "largest_force_eV_per_A": 0.019, "structure_from_learned_potential": {"cell_A": [[-4.849, -8.4, 0.0], [11.315, -8.4, 0.0], [0.0, 0.0, 32.801]], "symbols": ["W", "S", "Se", "W", "S", "Se", "W", "S", "Se", "W", "S", "Se", "W", "S", "Se", "W", "S", "Se", "W", "S", "Se", "W", "S", "Se", "W", "S", "Se", "W", "S", "Se", "W", "S", "Se", "W", "S", "Se", "W", "S", "Se", "W", "S", "Se", "W", "S", "Se", "Sb", "Sb", "Sb", "Sb", "Sb", "Sb", "Sb", "Sb", "Sb", "Sb", "Sb", "Sb", "Sb", "Sb", "Sb", "Sb", "Sb", "Sb", "Sb", "Sb", "Sb", "Sb", "Sb", "Sb", "Sb", "Sb", "Sb", "Sb", "Sb", "Sb", "Sb", "Sb", "Sb", "Sb", "Sb", "Sb", "Sb", "Sb", "Sb", "Sb", "Sb", "Sb", "Sb", "Sb", "Sb", "Sb", "Sb", "Sb", "Sb", "Sb", "Sb", "Sb", "Sb", "Sb", "Sb", "Sb", "Sb", "Sb", "Sb", "Sb", "Sb", "Sb", "Sb", "Sb", "Sb", "Sb", "Sb", "Sb", "Sb", "Sb"], "positions_A": [[-3.91, -18.098, 24.092], [-3.911, -16.231, 22.564], [-3.91, -16.231, 25.79], [-5.526, -15.296, 24.094], [-5.524, -13.428, 22.571], [-5.522, -13.43, 25.793], [-7.141, -12.497, 24.1], [-7.142, -10.629, 22.579], [-7.141, -10.632, 25.798], [0.94, -20.897, 24.103], [0.94, -19.034, 22.571], [0.936, -19.031, 25.799], [-0.679, -18.101, 24.098], [-0.678, -16.235, 22.57], [-0.681, -16.232, 25.793], [-2.296, -15.298, 24.093], [-2.288, -13.431, 22.566], [-2.292, -13.43, 25.789], [-3.907, -12.494, 24.092], [-3.908, -10.627, 22.562], [-3.905, -10.632, 25.794], [-5.524, -9.697, 24.101], [-5.529, -7.831, 22.579], [-5.526, -7.832, 25.801], [2.553, -18.1, 24.104], [2.555, -16.236, 22.577], [2.552, -16.232, 25.801], [0.936, -15.299, 24.099], [0.944, -13.436, 22.568], [0.937, -13.431, 25.794], [-0.675, -12.496, 24.092], [-0.675, -10.63, 22.56], [-0.675, -10.631, 25.789], [-2.293, -9.698, 24.093], [-2.295, -7.83, 22.572], [-2.291, -7.832, 25.793], [-3.912, -6.897, 24.101], [-3.907, -5.031, 22.576], [-3.908, -5.032, 25.799], [4.17, -15.3, 24.105], [4.175, -13.435, 22.582], [4.171, -13.431, 25.8], [2.554, -12.499, 24.099], [2.558, -10.637, 22.563], [2.553, -10.631, 25.793], [-0.069, 0.198, 19.222], [2.474, -3.406, 19.228], [5.011, -7.004, 19.224], [7.552, -10.602, 19.229], [-1.227, -5.805, 19.225], [1.316, -9.404, 19.224], [3.851, -13.0, 19.231], [0.49, -12.207, 19.194], [7.882, -7.408, 19.198], [-0.899, -2.607, 19.192], [1.645, -6.207, 19.195], [4.181, -9.807, 19.185], [6.724, -13.406, 19.192], [-2.046, -8.61, 19.201], [-1.844, -8.841, 16.263], [0.697, -12.441, 16.263], [8.086, -7.641, 16.263], [-0.689, -2.842, 16.263], [1.851, -6.442, 16.263], [4.392, -10.041, 16.263], [6.932, -13.641, 16.263], [3.637, -12.79, 16.27], [6.177, -16.39, 16.27], [2.251, -3.19, 16.27], [4.792, -6.79, 16.27], [7.332, -10.39, 16.27], [-1.444, -5.59, 16.27], [1.097, -9.19, 16.27], [1.162, -9.283, 13.135], [3.702, -12.883, 13.135], [6.243, -16.483, 13.135], [2.317, -3.284, 13.135], [4.857, -6.883, 13.135], [7.397, -10.483, 13.135], [-1.378, -5.683, 13.135], [6.643, -13.232, 13.09], [-2.132, -8.432, 13.09], [0.408, -12.032, 13.09], [7.798, -7.232, 13.09], [-0.978, -2.432, 13.09], [1.562, -6.032, 13.09], [4.103, -9.632, 13.09], [4.168, -9.725, 9.956], [6.708, -13.325, 9.956], [-2.067, -8.525, 9.956], [0.473, -12.125, 9.956], [7.863, -7.325, 9.956], [-0.912, -2.525, 9.956], [1.628, -6.125, 9.956], [-1.667, -5.274, 9.956], [0.874, -8.874, 9.956], [3.414, -12.474, 9.956], [5.954, -16.073, 9.956], [2.028, -2.874, 9.956], [4.568, -6.474, 9.956], [7.108, -10.074, 9.956], [7.174, -10.167, 7.03], [-1.601, -5.367, 7.03], [0.939, -8.967, 7.03], [3.479, -12.567, 7.03], [6.02, -16.166, 7.03], [2.094, -2.967, 7.03], [4.634, -6.567, 7.03], [1.339, -5.716, 7.0], [3.879, -9.316, 7.0], [6.42, -12.915, 7.0], [-2.356, -8.116, 7.0], [0.184, -11.716, 7.0], [7.574, -6.916, 7.0], [-1.201, -2.116, 7.0]]}, "structure_after_dft": {"cell_A": [[-4.849, -8.4, 0.0], [11.315, -8.4, 0.0], [0.0, 0.0, 32.801]], "symbols": ["W", "S", "Se", "W", "S", "Se", "W", "S", "Se", "W", "S", "Se", "W", "S", "Se", "W", "S", "Se", "W", "S", "Se", "W", "S", "Se", "W", "S", "Se", "W", "S", "Se", "W", "S", "Se", "W", "S", "Se", "W", "S", "Se", "W", "S", "Se", "W", "S", "Se", "Sb", "Sb", "Sb", "Sb", "Sb", "Sb", "Sb", "Sb", "Sb", "Sb", "Sb", "Sb", "Sb", "Sb", "Sb", "Sb", "Sb", "Sb", "Sb", "Sb", "Sb", "Sb", "Sb", "Sb", "Sb", "Sb", "Sb", "Sb", "Sb", "Sb", "Sb", "Sb", "Sb", "Sb", "Sb", "Sb", "Sb", "Sb", "Sb", "Sb", "Sb", "Sb", "Sb", "Sb", "Sb", "Sb", "Sb", "Sb", "Sb", "Sb", "Sb", "Sb", "Sb", "Sb", "Sb", "Sb", "Sb", "Sb", "Sb", "Sb", "Sb", "Sb", "Sb", "Sb", "Sb", "Sb", "Sb", "Sb", "Sb", "Sb"], "positions_A": [[-3.907, -18.096, 24.101], [-3.91, -16.226, 22.57], [-3.909, -16.23, 25.804], [-5.524, -15.291, 24.108], [-5.523, -13.419, 22.582], [-5.514, -13.428, 25.812], [-7.136, -12.493, 24.122], [-7.143, -10.625, 22.595], [-7.137, -10.63, 25.824], [0.943, -20.898, 24.127], [0.944, -19.035, 22.588], [0.936, -19.031, 25.824], [-0.676, -18.101, 24.117], [-0.676, -16.237, 22.586], [-0.684, -16.232, 25.816], [-2.293, -15.296, 24.109], [-2.287, -13.43, 22.577], [-2.286, -13.427, 25.805], [-3.902, -12.492, 24.107], [-3.91, -10.621, 22.574], [-3.899, -10.629, 25.81], [-5.523, -9.694, 24.122], [-5.531, -7.826, 22.599], [-5.523, -7.832, 25.828], [2.556, -18.1, 24.128], [2.555, -16.236, 22.6], [2.549, -16.231, 25.828], [0.936, -15.301, 24.12], [0.948, -13.441, 22.578], [0.936, -13.428, 25.811], [-0.671, -12.495, 24.102], [-0.675, -10.626, 22.565], [-0.672, -10.629, 25.8], [-2.289, -9.692, 24.106], [-2.299, -7.82, 22.586], [-2.285, -7.83, 25.812], [-3.91, -6.895, 24.126], [-3.905, -5.028, 22.598], [-3.903, -5.029, 25.826], [4.17, -15.299, 24.134], [4.18, -13.439, 22.603], [4.171, -13.428, 25.826], [2.559, -12.501, 24.116], [2.563, -10.638, 22.576], [2.551, -10.63, 25.809], [-0.066, 0.154, 19.184], [2.459, -3.437, 19.198], [5.019, -7.02, 19.191], [7.541, -10.633, 19.198], [-1.243, -5.845, 19.189], [1.313, -9.427, 19.195], [3.834, -13.017, 19.18], [0.492, -12.179, 19.144], [7.901, -7.382, 19.139], [-0.89, -2.597, 19.149], [1.641, -6.192, 19.146], [4.197, -9.774, 19.146], [6.715, -13.386, 19.14], [-2.032, -8.605, 19.138], [-1.844, -8.841, 16.235], [0.697, -12.441, 16.235], [8.086, -7.641, 16.235], [-0.689, -2.842, 16.235], [1.851, -6.442, 16.235], [4.392, -10.041, 16.235], [6.932, -13.641, 16.235], [3.637, -12.79, 16.253], [6.177, -16.39, 16.253], [2.251, -3.19, 16.253], [4.792, -6.79, 16.253], [7.332, -10.39, 16.253], [-1.444, -5.59, 16.253], [1.097, -9.19, 16.253], [1.162, -9.283, 13.131], [3.702, -12.883, 13.131], [6.243, -16.483, 13.131], [2.317, -3.284, 13.131], [4.857, -6.883, 13.131], [7.397, -10.483, 13.131], [-1.378, -5.683, 13.131], [6.643, -13.232, 13.056], [-2.132, -8.432, 13.056], [0.408, -12.032, 13.056], [7.798, -7.232, 13.056], [-0.978, -2.432, 13.056], [1.562, -6.032, 13.056], [4.103, -9.632, 13.056], [4.168, -9.725, 9.944], [6.708, -13.325, 9.944], [-2.067, -8.525, 9.944], [0.473, -12.125, 9.944], [7.863, -7.325, 9.944], [-0.912, -2.525, 9.944], [1.628, -6.125, 9.944], [-1.667, -5.274, 9.972], [0.874, -8.874, 9.972], [3.414, -12.474, 9.972], [5.954, -16.073, 9.972], [2.028, -2.874, 9.972], [4.568, -6.474, 9.972], [7.108, -10.074, 9.972], [7.174, -10.167, 7.067], [-1.601, -5.367, 7.067], [0.939, -8.967, 7.067], [3.479, -12.567, 7.067], [6.02, -16.166, 7.067], [2.094, -2.967, 7.067], [4.634, -6.567, 7.067], [1.339, -5.716, 6.999], [3.879, -9.316, 6.999], [6.42, -12.915, 6.999], [-2.356, -8.116, 6.999], [0.184, -11.716, 6.999], [7.574, -6.916, 6.999], [-1.201, -2.116, 6.999]]}}], "notes_on_the_results": {"notes": ["in the first cell, the slab no longer has its crystal's structure, since two of its planes that were built 0.21 Å apart have changed places, and lie 0.27 Å apart", "in the second cell, the slab no longer has its crystal's structure, since two of its planes that were built 0.21 Å apart are now nearly level (0.03 Å apart)", "the sheet is polar, so its ionisation energy and affinity are those of the side that faces the contact; on the free sheet's far side the vacuum level differs from that side's by −0.71 eV, in r²SCAN+rVV10"]}, "run_times": ["starting structure from the learned potential PET-MAD, 2 runs (101 to 115 atoms): 33 to 41 s each on 16 vCPUs (AMD EPYC, Intel Xeon).", "r²SCAN+rVV10 relaxation in our DFT code, 2 runs (101 to 115 atoms): 1,186 to 2,076 s each on 60 vCPUs (Intel Xeon).", "r²SCAN+rVV10 single point in our DFT code, 2 runs (101 to 115 atoms): 170 to 222 s each on 60 vCPUs (AMD EPYC).", "r²SCAN+rVV10 single points on the whole and its two parts in our DFT code, 2 runs (101 to 115 atoms): 165 to 268 s each on 60 vCPUs (AMD EPYC)."]}